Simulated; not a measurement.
{"formula": "AlVO4", "space_group": "Cmcm", "property": "Bader charges", "method": {"name": "r²SCAN, with Bader's analysis of the density", "program": "our DFT code", "known_error": "In our tests on over 100 crystals, our DFT code's and VASP's mean charges of an element differed by 0.01 e in the median, and by about 0.3 e at most, in perchlorates, where our DFT code's match a calculation with all the electrons."}, "notes": ["Sites are numbered by element in the order of the structure's list, and are given only where an element's atoms differ by 0.05 e or more.", "A Bader charge is not an oxidation state: in a salt it's usually smaller, and in an alloy it also counts how the atoms share the space.", "Our own script averages the atoms' charges, and gives any maximum of the density on a bond between two like atoms of a non-metal or metalloid to those atoms.", "The remaining notes are on the crystal's structure and ground state.", "In our tests on thirteen oxides of pentavalent V, the gap in r²SCAN was from 13% narrower than the measured one to 30% wider, and more often wider."], "caution": "The crystal's structure or ground state is in some doubt; see the notes after the results.", "structure": {"cell": {"a": 5.497, "b": 8.067, "c": 5.822}, "sites": [["Al", "4a", 0, 0, 0], ["V", "4c", 0, 0.3578, 0.25], ["O", "8f", 0, 0.2334, 0.0257], ["O", "8g", 0.2286, 0.9807, 0.25]], "relaxed_in": "r²SCAN", "starting_structure": "a calculated one from the Alexandria database"}, "values": {"mean_charges_e": {"Al": 2.6, "V": 2.29, "O": -1.22}, "charges_of_unlike_sites_e": {"O1": -1.07, "O2": -1.37}, "mean_basin_volumes_Å3": {"Al": 3.3, "V": 7.4, "O": 13.5}}, "ground_state": {"method": "r²SCAN", "program": "our DFT code", "energy_above_hull_meV_per_atom": 21, "magnetic_order": "none"}, "notes_on_the_results": {"notes": ["The remaining notes are on the crystal's structure and ground state.", "The crystal lies 21 meV per atom above another structure of this formula, one from the Materials Project in space group P-1."]}, "run_times": {"this_property": ["Our DFT code, r²SCAN single point with Bader charges (12 atoms, 320 k-points): 12 s on 4 vCPUs (AMD EPYC)."]}}